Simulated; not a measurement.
{"formula": "La6Mg5Bi", "space_group": "Cmmm", "property": "plasma frequency and Fermi velocity", "method": {"name": "r²SCAN", "program": "Our DFT code and BoltzTraP2 26.3.1", "known_error": "In our tests on 28 metals, its plasma frequencies missed the measured ones by 13% in the median and were mostly too high, most of all in the magnets Fe and FeSn, at 1.7 and 2.6 times the measured."}, "notes": ["BoltzTraP2 interpolated the bands from 672 irreducible k-points. The sums over the Fermi surface are at 300 K, without spin–orbit coupling. The plasma frequency is Drude's, unscreened. All electrons are taken to have one mean free path λ, which isn't calculated. Correlations that make electrons heavier are left out."], "structure": {"cell": {"a": 5.666, "b": 17.094, "c": 7.846}, "sites": [["La", "4k", 0, 0, 0.2533], ["La", "8n", 0, 0.3333, 0.2422], ["Mg", "2b", 0.5, 0, 0], ["Mg", "4i", 0, 0.1636, 0], ["Mg", "4j", 0, 0.1776, 0.5], ["Bi", "2c", 0.5, 0, 0.5]], "relaxed_in": "r²SCAN", "starting_structure": "a calculated one from the Alexandria database"}, "values": {"plasma_frequency_eV": 1.99, "rms_fermi_velocity_1e5_m_per_s": 2.52, "resistivity_times_mean_free_path_1e-16_ohm_m2": 32.6, "lowest_plasma_frequency_eV": 1.86, "highest_plasma_frequency_eV": 2.12, "resistivity_times_mean_free_path_along_best_axis_1e-16_ohm_m2": 28.4, "resistivity_times_mean_free_path_along_worst_axis_1e-16_ohm_m2": 39.1}, "ground_state": {"method": "r²SCAN", "program": "our DFT code", "energy_above_hull_meV_per_atom": 51, "magnetic_order": "none"}, "repeats": [{"of": "a sum over the Fermi surface", "report": ["Fermi surface at 300 K, on the structure that our DFT code relaxed, by BoltzTraP2 on VASP's bands in r²SCAN without spin–orbit coupling.", "The plasma frequency is 2.07 eV along a, 1.98 along b and 1.83 along c, with a root mean square of 1.96. The root-mean-square velocity is 2.48 × 10⁵ m/s. On its own k-mesh and at 300 K, this sum has 0.76 states per eV and atom at the Fermi level.", "With one mean free path for all electrons, the resistivity times that path is 29.1 × 10⁻¹⁶ Ω m² along a, 32.4 along b and 39.7 along c, with a harmonic mean of 33.2.", "Each run chooses its own uniform k-mesh, which here has 1,536 points, so part of any difference from another run may be the mesh's."], "run_times": {"this_calculation": ["BoltzTraP2, band interpolation and Boltzmann transport, 3 runs (12 atoms, 8 bands): from 2 s (102 irreducible k-points) to 4 s (45 irreducible k-points) on 4 vCPUs (AMD EPYC), summing to 9 s."]}}], "notes_on_the_results": {"notes": ["The plasma frequency is 2.12 eV along a, 1.99 along b and 1.86 along c, with a root mean square of 1.99. On their own k-mesh, these sums have 0.76 states per eV and atom at the Fermi level.", "The resistivity times λ is 28.4 × 10⁻¹⁶ Ω m² along a, 32.1 along b and 39.1 along c, with a harmonic mean of 32.6."]}, "run_times": {"this_property": ["Our DFT code, r²SCAN single point with band energies, 7 runs (12 atoms, 144 k-points): from 16 s (bands at 45 k-points) to 52 s (bands at 672 k-points) on 16 vCPUs (AMD EPYC), summing to 3.7 min.", "BoltzTraP2, band interpolation and Boltzmann transport, 4 runs (12 atoms): from 3 s (8 bands, 45 irreducible k-points) to 5 s (9 bands, 672 irreducible k-points) on 4 vCPUs (AMD EPYC), summing to 14 s.", "Together these used 60 vCPU-minutes."]}}